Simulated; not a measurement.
{"series": "Capture at the levels of S_O–v_Hf in monoclinic HfO₂", "what_changes": "the charge", "about": "These values are gathered from the members' own records, and the series may have further members that aren't given here. A pair of members is compared in the methods that have both. The methods disagree on it if two put it in opposite orders, each by more than any stated margin, and it's otherwise too close to tell if one is within that margin. Signs are counted likewise. A percentage is null where the mean size is within the margin. Agreement between methods doesn't show that they're right.", "quantities": [{"quantity": "the level above the valence band, in eV", "methods_and_checks": ["DFT, in supercells of 120 to 224 sites, with the screened hybrid HSE06, r²SCAN with 1/ε∞ of exact exchange (DD-r²SCAN), the middle-range hybrid HISS and plain r²SCAN. Each has its own band edges and its own curves, along the line between the two charges' minima. A small v is a vacancy. HSE06's levels passed their lab check, missing 55 measured ones, mostly in Si, Ge and GaN, by 0.13 eV on average (10% of the gap), while HISS's and r²SCAN's failed it. HSE06's differences within a host missed by 0.14 eV, nearly their own mean size, its only three in oxides were about 0.4 eV too shallow, and no gate oxide or silicon nitride was checked."], "members": [{"member": "(+3/+2)", "note": "It lies on site 2 of O's 2 kinds (3 Hf at a mean 2.08 Å in the crystal). +3 is never the stable charge. +2 is never the stable charge. Its own record has further notes. In S_O–v_Hf(+3), S has left its site. In S_O–v_Hf(+2), S has left its site. It's outside the gap in r²SCAN. The search for starts, in HSE06 or r²SCAN, met a state well under its own lowest S_O–v_Hf(+3), at this charge or another, in which the host had rearranged further or another defect had formed. That state wasn't taken as a start. The search for starts, in HSE06 or r²SCAN, met a state well under its own lowest S_O–v_Hf(+2), at this charge or another, in which the host had rearranged further or another defect had formed. That state wasn't taken as a start.", "HSE06": 0.51, "DD-r²SCAN": 0.96, "HISS": 0.98, "r²SCAN": -0.15}, {"member": "(+2/+1)", "note": "It lies on site 2 of O's 2 kinds (3 Hf at a mean 2.08 Å in the crystal). +2 is never the stable charge. +1 is never the stable charge. Its own record has further notes. In S_O–v_Hf(+2), S has left its site. In S_O–v_Hf(+1), S has left its site. The search for starts, in HSE06 or r²SCAN, met a state well under its own lowest S_O–v_Hf(+2), at this charge or another, in which the host had rearranged further or another defect had formed. That state wasn't taken as a start. The search for starts, in HSE06 or r²SCAN, met a state well under its own lowest S_O–v_Hf(+1), at this charge or another, in which the host had rearranged further or another defect had formed. That state wasn't taken as a start.", "HSE06": 4.34, "DD-r²SCAN": 4.79, "HISS": 5.02, "r²SCAN": 3.48}, {"member": "(-1/-2)", "note": "It lies on site 2 of O's 2 kinds (3 Hf at a mean 2.08 Å in the crystal). -1 is never the stable charge. Its own record has further notes. The search for starts, in HSE06 or r²SCAN, met a state well under its own lowest S_O–v_Hf(-2), at this charge or another, in which the host had rearranged further or another defect had formed. That state wasn't taken as a start.", "HSE06": 2.95, "DD-r²SCAN": 3.42, "HISS": 3.55, "r²SCAN": 2.2}], "agreement": {"margin": 0.03, "all methods": {"on_each_pair's_order": {"disagree": 0}}, "DD-r²SCAN against HSE06": {"on_each_member's_sign": {"disagree": 0}, "on_each_pair's_order": {"disagree": 0}, "mean_difference": 0.457, "mean_absolute_difference_as_percent_of_the_mean_size": 17.6, "mean_absolute_difference_in_changes_between_members_as_percent_of_their_mean_size": 0.5}, "HISS against HSE06": {"on_each_member's_sign": {"disagree": 0}, "on_each_pair's_order": {"disagree": 0}, "mean_difference": 0.583, "mean_absolute_difference_as_percent_of_the_mean_size": 22.4, "mean_absolute_difference_in_changes_between_members_as_percent_of_their_mean_size": 5.5}, "r²SCAN against HSE06": {"on_each_pair's_order": {"disagree": 0}, "mean_difference": -0.757, "mean_absolute_difference_as_percent_of_the_mean_size": 29.1, "mean_absolute_difference_in_changes_between_members_as_percent_of_their_mean_size": 5.2}}}, {"quantity": "the mean of the two charges' relaxation energies, in eV", "methods_and_checks": ["DFT, in supercells of 120 to 224 sites, with the screened hybrid HSE06, r²SCAN with 1/ε∞ of exact exchange (DD-r²SCAN), the middle-range hybrid HISS and plain r²SCAN. Each has its own band edges and its own curves, along the line between the two charges' minima. A small v is a vacancy. These missed their lab check: 20 in HSE06, mostly in GaN, were too large by 0.17 eV on average (53% of their mean), as an offset and not a factor, though changes within a host were good to 28%."], "members": [{"member": "(+3/+2)", "note": "It lies on site 2 of O's 2 kinds (3 Hf at a mean 2.08 Å in the crystal). +3 is never the stable charge. +2 is never the stable charge. Its own record has further notes. In S_O–v_Hf(+3), S has left its site. In S_O–v_Hf(+2), S has left its site. HSE06's and r²SCAN's rest on an extended curve.", "HSE06": 1.37, "DD-r²SCAN": 1.4, "HISS": 1.5, "r²SCAN": 1.11}, {"member": "(+2/+1)", "note": "It lies on site 2 of O's 2 kinds (3 Hf at a mean 2.08 Å in the crystal). +2 is never the stable charge. +1 is never the stable charge. Its own record has further notes. In S_O–v_Hf(+2), S has left its site. In S_O–v_Hf(+1), S has left its site. r²SCAN's rests on an extended curve.", "HSE06": 1.24, "DD-r²SCAN": 1.28, "HISS": 1.31, "r²SCAN": 1.2}, {"member": "(-1/-2)", "note": "It lies on site 2 of O's 2 kinds (3 Hf at a mean 2.08 Å in the crystal). -1 is never the stable charge. Its own record has further notes.", "HSE06": 1.52, "DD-r²SCAN": 1.55, "HISS": 1.62, "r²SCAN": 1.38}], "agreement": {"margin": 0.03, "all methods": {"on_each_member's_sign": {"disagree": 0}}, "DD-r²SCAN against HSE06": {"on_each_member's_sign": {"disagree": 0}, "on_each_pair's_order": {"disagree": 0}, "mean_difference": 0.0333, "mean_absolute_difference_as_percent_of_the_mean_size": 2.4, "mean_absolute_difference_in_changes_between_members_as_percent_of_their_mean_size": 3.6}, "HISS against HSE06": {"on_each_member's_sign": {"disagree": 0}, "on_each_pair's_order": {"disagree": 0}, "mean_difference": 0.1, "mean_absolute_difference_as_percent_of_the_mean_size": 7.3, "mean_absolute_difference_in_changes_between_members_as_percent_of_their_mean_size": 21.4}, "r²SCAN against HSE06": {"on_each_member's_sign": {"disagree": 0}, "mean_difference": -0.147, "mean_absolute_difference_as_percent_of_the_mean_size": 10.7, "mean_absolute_difference_in_changes_between_members_as_percent_of_their_mean_size": 78.6}}}, {"quantity": "the classical barrier to capturing an electron, in eV, where the level is in the gap and the curves give one under 2.5", "methods_and_checks": ["DFT, in supercells of 120 to 224 sites, with the screened hybrid HSE06, r²SCAN with 1/ε∞ of exact exchange (DD-r²SCAN), the middle-range hybrid HISS and plain r²SCAN. Each has its own band edges and its own curves, along the line between the two charges' minima. A small v is a vacancy. These missed their lab check: half of 16 in HSE06 were 0.12 to 2.3 eV where the measured activation energy is under 0.09, so a high one doesn't show that the real capture is slow."], "members": [{"member": "(+3/+2)", "note": "It lies on site 2 of O's 2 kinds (3 Hf at a mean 2.08 Å in the crystal). +3 is never the stable charge. +2 is never the stable charge. Its own record has further notes. In S_O–v_Hf(+3), S has left its site. In S_O–v_Hf(+2), S has left its site. HSE06's rests on an extended curve."}, {"member": "(+2/+1)", "note": "It lies on site 2 of O's 2 kinds (3 Hf at a mean 2.08 Å in the crystal). +2 is never the stable charge. +1 is never the stable charge. Its own record has further notes. In S_O–v_Hf(+2), S has left its site. In S_O–v_Hf(+1), S has left its site. HSE06's, DD-r²SCAN's, HISS's and r²SCAN's rest on an extended curve.", "HSE06": 0.01, "DD-r²SCAN": 0.07, "HISS": 0.02, "r²SCAN": 0.0}, {"member": "(-1/-2)", "note": "It lies on site 2 of O's 2 kinds (3 Hf at a mean 2.08 Å in the crystal). -1 is never the stable charge. Its own record has further notes."}]}, {"quantity": "the classical barrier to capturing a hole, in eV, where the level is in the gap and the curves give one under 2.5", "methods_and_checks": ["DFT, in supercells of 120 to 224 sites, with the screened hybrid HSE06, r²SCAN with 1/ε∞ of exact exchange (DD-r²SCAN), the middle-range hybrid HISS and plain r²SCAN. Each has its own band edges and its own curves, along the line between the two charges' minima. A small v is a vacancy. These missed their lab check: half of 16 in HSE06 were 0.12 to 2.3 eV where the measured activation energy is under 0.09, so a high one doesn't show that the real capture is slow."], "members": [{"member": "(+3/+2)", "note": "It lies on site 2 of O's 2 kinds (3 Hf at a mean 2.08 Å in the crystal). +3 is never the stable charge. +2 is never the stable charge. Its own record has further notes. In S_O–v_Hf(+3), S has left its site. In S_O–v_Hf(+2), S has left its site.", "DD-r²SCAN": 0.03, "HISS": 0.04}, {"member": "(+2/+1)", "note": "It lies on site 2 of O's 2 kinds (3 Hf at a mean 2.08 Å in the crystal). +2 is never the stable charge. +1 is never the stable charge. Its own record has further notes. In S_O–v_Hf(+2), S has left its site. In S_O–v_Hf(+1), S has left its site. HSE06's is over 2.5."}, {"member": "(-1/-2)", "note": "It lies on site 2 of O's 2 kinds (3 Hf at a mean 2.08 Å in the crystal). -1 is never the stable charge. Its own record has further notes. HSE06's, DD-r²SCAN's, HISS's and r²SCAN's rest on an extended curve."}]}]}